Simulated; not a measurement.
{"formula": "ScMn2Pd5", "space_group": "I4/mmm", "property": "magnetic moments under pressure", "method": {"name": "r²SCAN, from cells of slightly less and more volume with the shape and atoms relaxed, at 0 K", "program": "dft", "known_error": "In our tests of r²SCAN on three strongly magnetic metals, the net moment's fall with pressure was within 12% of the measured one in two of them, but three times too small in YFe₂, and in 29 crystals whose d ln m/d ln V was 1 or more, another meta-GGA found no magnetic order in half, and typically differed by a factor of two in the rest."}, "notes": ["The remaining notes are on the crystal's structure and ground state.", "r²SCAN can give a metal moments that are too large, or that the real one lacks, and can choose the wrong order."], "values": {"log_moment_slope_with_log_volume": 0.38, "hydrostatic_bulk_modulus_GPa": 148}, "structure": {"cell": {"a": 4.027, "c": 15.065}, "sites": [["Sc", "2a", 0, 0, 0], ["Mn", "4e", 0, 0, 0.2511], ["Pd", "2b", 0, 0, 0.5], ["Pd", "8g", 0, 0.5, 0.1318]], "relaxed_in": "r²SCAN", "starting_structure": "a calculated one from the Alexandria database"}, "ground_state": {"method": "r²SCAN", "program": "dft", "energy_above_hull_meV_per_atom": 23, "magnetic_order": "antiferromagnetic"}, "notes_on_the_results": {"notes": ["With 2% less and more volume (steps of 0.02 in ln V), and the shape and atoms relaxed, in the same magnetic order, the pressure changes by +3.11 and −2.82 GPa, which is a bulk modulus of 148 GPa. Each 1% of volume changes a by 0.36% and c by 0.29%.", "The integral of the spin density's size, which is 1.12 μB per atom, changes by −0.77% when squeezed and by +0.74% when stretched, so d ln m/d ln V is 0.38."]}, "run_times": {"this_property": ["r²SCAN relaxation in a fixed cell, 7 runs (16 atoms, 392 k-points, spin-polarised): from 20 s to 33 s (both of those: 1 step) on 16 vCPUs, summing to 3.2 min."]}}